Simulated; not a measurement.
{"formula": "Rb3CdZn2F9", "space_group": "P-3m1", "property": "relaxed structure and formation energy", "method": {"name": "r²SCAN", "program": "dft", "known_error": "On oxides and halides in our tests, it missed measured formation enthalpies by 0.07 eV per atom and volumes by 1% on average. Its competing phases and elements may have used any of our builds. Put on one zero, their energies agreed within 0.13 meV per atom in nine of ten, but about one magnetic run in fifty ended in another state."}, "notes": ["A learned potential took the relaxation's first steps, and DFT finished it. No distortion of lower symmetry was looked for, except any that an order of spins or orbitals brings, so the crystal may be unstable against one.", "The hull is built from a list of measured and predicted phases of these elements, in the same method. Most of those were relaxed by a learned potential and then loosely by DFT, which in a few left the potential's cell as it was.", "A label such as Rb1 counts that element's sites, in the structure's order.", "The formation energy is relative to bcc Rb, hcp Cd, hcp Zn and F₂ molecules.", "Our list of phases has no other structure of this formula, so none was compared.", "The gap of a halide in r²SCAN is typically 25 to 35% too narrow, by our tests."], "values": {"formation_energy_eV_per_atom": -2.786, "energy_above_hull_meV_per_atom": 1, "cohesive_energy_eV_per_atom": 3.73, "band_gap_eV": 4.3, "gap_is_direct": false, "least_direct_gap_eV": 4.67, "density_g_per_cm3": 5.0, "volume_Å3_per_atom": 14.85, "magnetic_order": "none", "dimensions_of_bonding": 3, "is_polar": false, "nearest_neighbours_Å": {"Zn–F": 2.03, "Cd–F": 2.22, "Rb–F": 2.95}, "neighbours": {"Rb1": "12 F (6 at 2.95 and 6 at 2.97 Å) [RbF₁₂ cuboctahedron]", "Rb2": "12 F (3 at 2.96, 6 at 2.97 and 3 at 3.02 Å) [RbF₁₂ cuboctahedron]", "Cd": "6 F at 2.22 Å [CdF₆ octahedron]", "Zn": "6 F (3 at 2.03 and 3 at 2.06 Å) [ZnF₆ octahedron]", "F1": "2 Zn at 2.06 Å (180° apart) and 4 Rb (2 at 2.96 and 2 at 2.97 Å)", "F2": "1 Zn at 2.03 Å, 1 Cd at 2.22 Å (Zn–F–Cd 180°) and 4 Rb (1 at 2.95, 2 at 2.97 and 1 at 3.02 Å)"}, "shortest_distances_of_other_pairs_Å": {"Rb–Zn": 3.56, "Rb–Cd": 3.64}, "lowest_mixture_of_other_formulas": [{"formula": "Rb2CdZnF6", "space_group": "Fm-3m", "share_of_atoms": 0.667, "formation_energy_eV_per_atom": -2.772, "structure_is_from": "Alexandria"}, {"formula": "RbZnF3", "space_group": "Pm-3m", "share_of_atoms": 0.333, "formation_energy_eV_per_atom": -2.817, "structure_is_by_analogy": true}], "energy_above_that_mixture_meV_per_atom": 1}, "structure": {"cell": {"a": 5.939, "c": 7.294}, "sites": [["Rb", "1a", 0, 0, 0], ["Rb", "2d", "1/3", "2/3", 0.3316], ["Cd", "1b", 0, 0, 0.5], ["Zn", "2d", "1/3", "2/3", 0.8436], ["F", "3e", 0.5, 0, 0], ["F", "6i", 0.1742, 0.8258, 0.6788]], "relaxed_in": "r²SCAN", "before_relaxation": {"source": "a calculated one from the Alexandria database", "space_group": "P-3m1", "cell": {"a": 6.055, "c": 7.437}, "sites": [["Rb", "1a", 0, 0, 0], ["Rb", "2d", "1/3", "2/3", 0.3309], ["Cd", "1b", 0, 0, 0.5], ["Zn", "2d", "1/3", "2/3", 0.8427], ["F", "3e", 0.5, 0, 0], ["F", "6i", 0.1739, 0.8261, 0.6785]]}}, "notes_on_the_results": {"notes": ["Through its 6 F, Cd shares corners with 6 Zn. Through its 6 F, Zn shares corners with 3 Cd and 3 Zn (Zn–F–Zn 180°). That count leaves out Rb.", "The relaxed crystal is itself among the listed phases, one from Alexandria.", "No moments survive from a start with parallel spins.", "The band gap is indirect, from A to Γ. The least direct gap lies at a point near k = (0.06, 0, 0.11). Here k is in the reciprocal axes of the conventional cell."]}, "run_times": {"relaxation_and_ground_state": ["The learned potential PET-MAD, first guess at the structure, which DFT may not use (15 atoms): 14 s on 4 vCPUs (AMD EPYC).", "r²SCAN single point, 2 runs (15 atoms): 28 s (4×4×4 k-mesh, spin-polarised) and 29 s (240 k-points) on 4 vCPUs (Intel Xeon).", "r²SCAN relaxation (15 atoms, 4×4×4 k-mesh, 4 steps): 20 s on 4 vCPUs (Intel Xeon).", "r²SCAN single point with band energies, 3 runs (15 atoms, 4×4×4 k-mesh): from 15 s (bands at 18 k-points) to 20 s (bands at 38 k-points) on 4 vCPUs (Intel Xeon), summing to 51 s.", "Together these used 9.5 vCPU-minutes."]}}